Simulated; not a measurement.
{"formula": "KTiCl3", "space_group": "P1", "property": "band gap", "method": {"name": "HSE06, without phonons or spin–orbit coupling", "program": "dft", "known_error": "In our tests on 44 magnetic insulators of 3d metals, HSE06 missed the measured gap, mostly an edge of absorption, by 0.7 eV on average, and was usually too wide."}, "notes": ["Whether the gap is direct is judged in the zone of the magnetic cell, which is twice as large as the crystal's primitive cell and folds its bands.", "HSE06 can hold up moments and open a false gap in a compound that is really a metal, as many with one d electron or a mixed valence are.", "The remaining notes are on the crystal's structure and ground state.", "r²SCAN+U+rVV10 can choose the wrong magnetic order, or give one to a crystal that really has none.", "With a U, an order of the d orbitals can distort a crystal far more than it really does."], "caution": "The crystal's structure or ground state is in some doubt; see the notes after the results.", "structure": {"cell": {"a": 6.321, "b": 11.806, "c": 11.939, "alpha": 60.59, "beta": 89.99, "gamma": 89.98}, "sites": [["K", "1a", 0, 0, 0], ["K", "1a", 0.0004, 0.3388, 0.3195], ["K", "1a", 0.0103, 0.6608, 0.6597], ["K", "1a", 0.4973, 0.3238, 0.6746], ["K", "1a", 0.4965, 0.6643, 0.9899], ["K", "1a", 0.5065, 0.0061, 0.3323], ["Ti", "1a", 0.1582, 0.3316, 0.9967], ["Ti", "1a", 0.3642, 0.9998, 0.6623], ["Ti", "1a", 0.3716, 0.6654, 0.3292], ["Ti", "1a", 0.6447, 0.3322, 0.9959], ["Ti", "1a", 0.8502, 0.9989, 0.6634], ["Ti", "1a", 0.8572, 0.6645, 0.3303], ["Cl", "1a", 0.1079, 0.0328, 0.484], ["Cl", "1a", 0.1077, 0.1441, 0.7], ["Cl", "1a", 0.1091, 0.8176, 0.8087], ["Cl", "1a", 0.1146, 0.6912, 0.1525], ["Cl", "1a", 0.1153, 0.8169, 0.3577], ["Cl", "1a", 0.1165, 0.4848, 0.4802], ["Cl", "1a", 0.3999, 0.506, 0.833], ["Cl", "1a", 0.4005, 0.1677, 0.9835], ["Cl", "1a", 0.4008, 0.3239, 0.1692], ["Cl", "1a", 0.6071, 0.9754, 0.8428], ["Cl", "1a", 0.608, 0.8439, 0.6343], ["Cl", "1a", 0.609, 0.1814, 0.5091], ["Cl", "1a", 0.6152, 0.5207, 0.2862], ["Cl", "1a", 0.6146, 0.6279, 0.5135], ["Cl", "1a", 0.6158, 0.8503, 0.1843], ["Cl", "1a", 0.8998, 0.1598, 0.1578], ["Cl", "1a", 0.9002, 0.4937, 0.0071], ["Cl", "1a", 0.9007, 0.3407, 0.8264]], "relaxed_in": "r²SCAN+U+rVV10 (U = 1.4 eV on Ti)", "starting_structure": "a calculated one from the Materials Project"}, "values": {"band_gap_eV": 2.4, "gap_type": "indirect, but nearly direct", "least_direct_gap_eV": 2.41, "sizes_of_the_largest_moments_within_atomic_spheres_μB": {"Ti": 1.51}}, "ground_state": {"method": "r²SCAN+U+rVV10", "program": "dft", "energy_above_hull_meV_per_atom": 10, "band_gap_eV": 1.84, "magnetic_order": "antiferromagnetic", "kind_of_order_is_decided_in_this_method": false}, "notes_on_the_results": {"notes": ["The remaining notes are on the crystal's structure and ground state.", "The crystal's relaxation began in space group P6_3 with 30 atoms in the primitive cell, and didn't keep that symmetry.", "Started from a learned potential's guess instead, DFT relaxes the crystal into another form, with space group P1 and 25.73 Å³ per atom, which is 6 meV per atom lower.", "The crystal lies 10 meV per atom above another structure of this formula, one from our own calculations in space group Pnma."]}, "run_times": {"this_property": ["HSE06 single point with band energies (60 atoms, 4 k-points, bands at 2 k-points, spin-polarised): 4.1 min on 32 vCPUs (AMD EPYC)."]}}